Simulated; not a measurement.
{"formula": "Zr2Pd2InSb", "space_group": "I-42d", "property": "spin–orbit splittings at the band edges", "method": {"name": "r²SCAN with spin–orbit coupling", "program": "dft", "known_error": "In our tests on 11 semiconductors with no atom heavier than tellurium, r²SCAN's split-off energies were typically 5% under the measured ones (in Carrier and Wei, arXiv:cond-mat/0403409), while its gaps are usually too narrow, and its spin splittings have had only one test against measurement (Sakano et al., arXiv:1205.3005)."}, "notes": ["The bands, and so the gap, were made self-consistent with spin–orbit coupling, with no atom moved.", "Coordinates of k are in the reciprocal axes of the conventional cell.", "The remaining notes are on the crystal's structure and ground state.", "In an intermetallic compound, boride, carbide or silicide of a transition metal, the gap in r²SCAN can be too wide as well as too narrow."], "caution": "Some of these results are doubtful; see the notes after them.", "values": {"r²SCAN_gap_without_the_coupling_eV": 0.56, "r²SCAN_gap_with_the_coupling_eV": 0.53, "valence_top_at": "near k = (0.01, 0, 0.01)", "conduction_bottom_at": "near k = (0.01, 0, 0.01)", "valence_spin_splitting_meV": 0, "valence_spin_splitting_coefficient_α_eV_Å": "under 0.05", "conduction_spin_splitting_meV": 4, "conduction_spin_splitting_coefficient_α_eV_Å": 0.2}, "structure": {"cell": {"a": 6.351, "c": 12.755}, "sites": [["Zr", "8c", 0, 0, 0.2455], ["Pd", "8d", 0.2559, 0.25, 0.125], ["In", "4a", 0, 0, 0], ["Sb", "4b", 0, 0, 0.5]], "relaxed_in": "r²SCAN", "starting_structure": "a calculated one from the Open Quantum Materials Database"}, "ground_state": {"method": "r²SCAN", "program": "dft", "energy_above_hull_meV_per_atom": 0, "magnetic_order": "none"}, "notes_on_the_results": {"notes": ["Without the coupling, the valence edge at Γ has three levels within 21 meV. With it, the second pair of levels there lies 12 meV lower than the first, and the third 114 meV lower. The closest fit to one threefold level has a split-off energy of 107 meV. That doesn't count as a value, since without the coupling another level lies only 267 meV beyond them, and may be among those pairs.", "Without the coupling, the conduction edge isn't a threefold level that lies clear of the other bands, so it gets no split-off energy.", "Spins at the valence edge: the band's two branches lie within 1 meV of each other. Near Γ they have no splitting that is linear in k, or one with a coefficient under 0.05 eV Å. The fit gives about 0.030, which is too small to be resolved here.", "Spins at the conduction edge: the band's two branches lie 4.2 meV apart. The edge lies 0.011 Å⁻¹ from Γ, where time reversal makes them meet, and 1.1 meV lower than the band there. Near Γ they part by 2αk, with a linear coefficient α of 0.20 eV Å across [0 0 1] and next to nothing along it. The spins turn the opposite way to k as k goes round the point, in Dresselhaus's pattern. Their component along any one axis makes up at most 50% of their squared length, with each direction of k weighted by its splitting squared. Rashba's pattern makes up 0% of the spins' squared length, with the same weights."]}, "run_times": {"this_property": ["r²SCAN+SOC single point with band energies (12 atoms, 75 k-points, with a search for the band edges over many further k-points): 52 s on 16 vCPUs (AMD EPYC)."]}}